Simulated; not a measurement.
{"formula": "Rb2GeOSe2", "space_group": "P-1", "property": "effective masses", "method": {"name": "r²SCAN+rVV10 without spin–orbit coupling or phonons, as the bare bands' conductivity masses, averaged over each edge's carriers at 300 K", "program": "The DFT code and BoltzTraP2 26.3.1", "known_error": "In our tests against HSE06 with spin–orbit coupling, r²SCAN's mean masses were 8% off for the electrons of 12 semiconductors and 13% off for the holes of nine, which were mostly too light."}, "notes": ["A carrier's mass is the harmonic mean over directions.", "The distance to the next band is the least at one k-point, among the states within 0.1 eV of the edge.", "Coordinates of k are in the reciprocal axes of the conventional cell.", "The remaining notes are on the crystal's structure and ground state.", "The gap in r²SCAN+rVV10 is typically 20 to 30% too narrow, by our tests."], "caution": "The crystal's structure or ground state is in some doubt; see the notes after the results.", "values": {"electron_mass_mₑ": 0.4, "electron_masses_by_direction_mₑ": {"at 23° from the normal to the ac plane": 0.26, "at 21° from the normal to the ab plane": 0.53, "along a": 0.58}, "electron_density_of_states_mass_mₑ": 0.41, "effective_density_of_conduction_states_at_300_K_per_cm3": 6.7e+18, "conduction_bottom_at": "Γ", "distance_to_the_next_conduction_band_eV": 1.33, "hole_mass_mₑ": 2.6, "hole_masses_by_direction_mₑ": {"at 21° from the normal to the ac plane": 1.2, "at 17° from a": 5.0, "at 16° from the normal to the ab plane": 7.2}, "hole_density_of_states_mass_mₑ": 3.0, "effective_density_of_valence_states_at_300_K_per_cm3": 1.3e+20, "valence_top_at": "zone-boundary point k = (0, 0.5, 0)", "distance_to_the_next_valence_band_eV": 0.05}, "structure": {"cell": {"a": 7.145, "b": 8.757, "c": 6.96, "alpha": 85.34, "beta": 84.31, "gamma": 56.64}, "sites": [["Rb", "2i", 0.0372, 0.1279, 0.1821], ["Rb", "2i", 0.3469, 0.2884, 0.6701], ["Ge", "2i", 0.4039, 0.4593, 0.1527], ["O", "2i", 0.3418, 0.5361, 0.9003], ["Se", "2i", 0.1495, 0.6883, 0.3541], ["Se", "2i", 0.4969, 0.838, 0.81]], "relaxed_in": "r²SCAN+rVV10", "starting_structure": "a calculated one from the Open Quantum Materials Database"}, "ground_state": {"method": "r²SCAN+rVV10", "program": "dft", "energy_above_hull_meV_per_atom": 0, "magnetic_order": "none"}, "notes_on_the_results": {"notes": ["The remaining notes are on the crystal's structure and ground state.", "The crystal's relaxation moved far from the starting structure."]}, "run_times": {"this_property": ["r²SCAN+rVV10 single point with band energies, 5 runs (12 atoms, 36 k-points): from 14 s (bands at 265 k-points) to 28 s (bands at 320 k-points) on 16 vCPUs (Intel Xeon), summing to 1.9 min.", "BoltzTraP2, band interpolation and Boltzmann transport (12 atoms, 6 bands, 605 irreducible k-points): 7 s on 4 vCPUs (Intel Xeon).", "Together these used 30 vCPU-minutes."]}}